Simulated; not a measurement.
{"formula": "MnGa2Se3S", "space_group": "P1", "property": "electric field gradients and quadrupole couplings", "method": {"name": "r²SCAN", "program": "dft", "known_error": "In our tests on 74 crystals, none a known magnet or with a U, 83 quadrupole couplings lay typically 10% from the measured ones, but small ones can be far off, and in four salts with nearly degenerate d orbitals Fe's Mössbauer splittings were mostly 1.6 to 3 times too large."}, "notes": ["The gradients are for atoms at rest. Vzz is the tensor's principal value of largest size. A coupling is the size of eQVzz/h, for the isotope's tabulated quadrupole moment Q (Stone, IAEA, INDC(NDS)-0833, 2021). A site's number counts its element's sites in the structure's order.", "The gradients are those of the magnetic state, whose order, uneven filling of the orbitals or slight distortion can give a site a gradient or an asymmetry that the structure's symmetry forbids. Where it makes a site's atoms differ, the largest is given. An NQR line leaves out the hyperfine field of that order, which would split it.", "The remaining notes are on the crystal's structure and ground state.", "r²SCAN can choose the wrong magnetic order, or give one to a crystal that really has none."], "caution": "Some of these results are doubtful; see the notes after them.", "values": {"sites": {"Mn": {"Vzz_1e21_V_per_m2": 1.72, "asymmetry": 0.95, "isotope": "55Mn", "quadrupole_coupling_size_MHz": 13.7, "highest_NQR_line_MHz": 3.66}, "Ga1": {"Vzz_1e21_V_per_m2": 0.67, "asymmetry": 0.16, "Vzz_axis": "at 84° to its shortest bond (to S)", "isotope": "69Ga", "quadrupole_coupling_size_MHz": 2.77, "highest_NQR_line_MHz": 1.39}, "Ga2": {"Vzz_1e21_V_per_m2": -0.42, "asymmetry": 0.82, "Vzz_axis": "at 30° to its shortest bond (to S)", "isotope": "69Ga", "quadrupole_coupling_size_MHz": 1.73, "highest_NQR_line_MHz": 0.955}, "Se1": {"Vzz_1e21_V_per_m2": -20.4, "asymmetry": 0.72}, "Se2": {"Vzz_1e21_V_per_m2": -21.3, "asymmetry": 0.7}, "Se3": {"Vzz_1e21_V_per_m2": -21.2, "asymmetry": 0.68}, "S": {"Vzz_1e21_V_per_m2": -10.0, "asymmetry": 0.73, "isotope": "33S", "quadrupole_coupling_size_MHz": 16.8, "highest_NQR_line_MHz": 9.11}}}, "structure": {"cell": {"a": 5.617, "b": 5.674, "c": 6.647, "alpha": 115.18, "beta": 114.21, "gamma": 90.54}, "sites": [["Mn", "1a", 0, 0, 0], ["Ga", "1a", 0.2412, 0.7315, 0.4869], ["Ga", "1a", 0.4842, 0.4854, 0.9931], ["Se", "1a", 0.104, 0.5861, 0.7231], ["Se", "1a", 0.6048, 0.1196, 0.7238], ["Se", "1a", 0.8573, 0.8676, 0.2614], ["S", "1a", 0.372, 0.3828, 0.2475]], "relaxed_in": "r²SCAN", "starting_structure": "a calculated one from the Open Quantum Materials Database"}, "ground_state": {"method": "r²SCAN", "program": "dft", "energy_above_hull_meV_per_atom": 4, "magnetic_order": "antiferromagnetic"}, "notes_on_the_results": {"notes": ["By Löwdin's projections, Ga1's p orbital along the axis of Vzz holds 0.59 electrons, and the two across it 0.57 each on average; Ga2's p orbital along the axis of Vzz holds 0.56 electrons, and the two across it 0.58 each on average. These counts move charge from anions to cations, so they compare only between sites with like neighbours, and to about 0.03 electron. In our tests an imbalance of under 0.2 electron followed the gradient poorly.", "Where the asymmetry is near 1, Vzz's sign and axis say little.", "The remaining notes are on the crystal's structure and ground state.", "Without a U, the gap in r²SCAN of a compound with moments on an open d shell can be several times too narrow."]}, "run_times": {"this_property": ["r²SCAN single point with electric field gradients (14 atoms, 140 k-points, spin-polarised): 67 s on 16 vCPUs (AMD EPYC).", "r²SCAN single point (14 atoms, 140 k-points, spin-polarised): 1.8 min on 16 vCPUs (AMD EPYC).", "Together these used 46 vCPU-minutes."]}}